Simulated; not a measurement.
{"formula": "Li4Be3(AsO4)3Cl", "space_group": "P-43n", "property": "relaxed structure and formation energy", "method": {"name": "r²SCAN", "program": "dft", "known_error": "On oxides and halides in our tests, it missed measured formation enthalpies by 0.07 eV per atom and volumes by 1% on average. Its competing phases and elements may have used one too. Put on one zero, their energies agreed within 0.13 meV per atom in nine of ten, but about one magnetic run in fifty ended in another state."}, "notes": ["A learned potential took the relaxation's first steps, and DFT finished it. No distortion of lower symmetry was looked for, except any that an order of spins or orbitals brings, so the crystal may be unstable against one.", "The hull is built from a list of measured and predicted phases of these elements, in the same method. Most of those were relaxed by a learned potential and then loosely by DFT, which in a few left the potential's cell as it was.", "Our list of phases has no other structure of this formula, so none was compared.", "The gap in r²SCAN is typically 20 to 30% too narrow, by our tests."], "values": {"formation_energy_eV_per_atom": -2.148, "energy_above_hull_meV_per_atom": 0, "cohesive_energy_eV_per_atom": 4.83, "band_gap_eV": 5.54, "gap_is_direct": true, "least_direct_gap_eV": 5.54, "density_g_per_cm3": 3.03, "volume_Å3_per_atom": 12.1, "magnetic_order": "none", "dimensions_of_bonding": 3, "is_polar": false, "nearest_neighbours_Å": {"Be–O": 1.63, "As–O": 1.69, "Li–O": 1.96, "Li–Cl": 2.44}, "neighbours": {"Li": "3 O at 1.96 Å and 1 Cl at 2.44 Å [LiO₃Cl tetrahedron, angles 104 to 114°]", "Be": "4 O at 1.63 Å [BeO₄ tetrahedron]", "As": "4 O at 1.69 Å [AsO₄ tetrahedron]", "O": "1 Be at 1.63 Å, 1 As at 1.69 Å and 1 Li at 1.96 Å", "Cl": "4 Li at 2.44 Å"}, "shortest_distances_of_other_pairs_Å": {"Li–Be": 3.12, "Li–Li": 3.98}, "lowest_mixture_of_other_formulas": [{"formula": "LiBeAsO4", "space_group": "I-4", "share_of_atoms": 0.913, "formation_energy_eV_per_atom": -2.118, "structure_is_from": "Alexandria"}, {"formula": "LiCl", "space_group": "Fm-3m", "share_of_atoms": 0.087, "formation_energy_eV_per_atom": -2.071, "structure_is_from": "the Materials Project"}], "energy_above_that_mixture_meV_per_atom": -34}, "measured": ["Measured at 298 K: a = 8.237 Å (Harrison et al., Acta Crystallographica C, 1994; COD 2009594). The relaxed volume is 0.4% smaller. In the measured cell, the relaxed fractional coordinates put every atom within 0.09 Å of its measured place.", "Measured: volume 12.15 Å³/atom (298 K, diffraction)."], "structure": {"cell": {"a": 8.226}, "sites": [["Li", "8e", 0.171, 0.171, 0.171], ["Be", "6c", 0.25, 0.5, 0], ["As", "6d", 0.25, 0, 0.5], ["O", "24i", 0.0948, 0.3588, 0.6356], ["Cl", "2a", 0, 0, 0]], "relaxed_in": "r²SCAN", "before_relaxation": {"source": "a measured one from the Crystallography Open Database", "space_group": "P-43n", "cell": {"a": 8.237}, "sites": [["Li", "8e", 0.1772, 0.1772, 0.1772], ["Be", "6c", 0.25, 0.5, 0], ["As", "6d", 0.25, 0, 0.5], ["O", "24i", 0.0934, 0.3591, 0.6339], ["Cl", "2a", 0, 0, 0]]}}, "notes_on_the_results": {"notes": ["Through its 3 O and 1 Cl, Li shares corners with 3 Li (Li–Cl–Li 109°), 3 Be and 3 As. Through its 4 O, Be shares corners with 4 Li and 4 As. Through its 4 O, As shares corners with 4 Li and 4 Be.", "The formation energy is relative to bcc Li, hcp Be, black As (not its usual form), O₂ molecules and Cl₂ molecules.", "The relaxed crystal is itself among the listed phases, one from the Materials Project, and the Materials Project or the COD lists a sample in its space group.", "No moments survive from a start with parallel spins.", "The band gap is direct, at Γ."]}, "run_times": {"relaxation_and_ground_state": ["The learned potential PET-MAD, first guess at the structure, which DFT may not use (46 atoms): 18 s on 4 vCPUs (Intel Xeon).", "r²SCAN single point (46 atoms, 3×3×3 k-mesh, spin-polarised): 40 s on 4 vCPUs (AMD EPYC).", "r²SCAN single point (46 atoms, 5×5×5 k-mesh): 15 s on 16 vCPUs (AMD EPYC).", "r²SCAN relaxation (46 atoms, 3×3×3 k-mesh, 5 steps): 14 s on 16 vCPUs (AMD EPYC).", "r²SCAN single point with band energies (46 atoms, 3×3×3 k-mesh, bands at 26 k-points): 28 s on 16 vCPUs (AMD EPYC).", "r²SCAN single point with band energies (46 atoms, 3×3×3 k-mesh, bands at 3 k-points): 22 s on 4 vCPUs (AMD EPYC).", "Together these used 21 vCPU-minutes."]}}